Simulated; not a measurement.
{"series": "Scattering at Zr3Al(111), with adsorbed oxygen", "what_changes": "its amount", "about": "These values are gathered from the members' own records, and the series may have further members that aren't given here. A pair of members is compared in the methods that have both. The methods disagree on it if two put it in opposite orders, each by more than any stated margin, and it's otherwise too close to tell if one is within that margin. Signs are counted likewise. A percentage is null where the mean size is within the margin. Agreement between methods doesn't show that they're right.", "quantities": [{"quantity": "drift_lost", "methods_and_checks": ["Plane-wave PAW DFT in the DFT code gave the probabilities with which the face reflects each Bloch state at the Fermi level of a half-infinite crystal into each other one. Boltzmann's equation then gave what that costs a current along the face, with the crystal's own band velocities and one mean free path for all states. Nothing is fitted. Structures were relaxed in r²SCAN (with rVV10 under a sheet), in cells about 1 nm wide, but for steps and ordered layers. A learned potential first relaxed any defects and roughness, and annealed or melted any cover that was laid at random, which may have ordered. All methods share those structures. Faces and their endings were chosen by their geometry, and not by their energies. drift_lost is 0 for a face that keeps every electron's velocity along it, and 1 for a diffuse one, and it passes 1 where electrons are turned back. One minus it is the specularity that gives a thick film the same resistivity under Fuchs' boundary condition on this crystal's own Fermi surface. That isn't the one that the free-electron formula would fit, nor the share that keeps its wavevector. The added resistivity times the thickness is for one such face on a film that is much thicker than the mean free path, and doesn't depend on that path. Both are means over the current's directions in the face, unless one is named. A point defect's cross-section is the rise in drift_lost over the flat bare face's, times the area for each defect. The atoms are frozen. Left out are roughness on scales beyond the cell, any conduction by surface states or by a covering layer itself, collisions while an electron lingers at the face, and a thin film's own quantised bands. This method missed its lab check. The main method differed from 14 measured rises in resistivity of thin single-crystal films, of 6 elemental metals, by a factor of 1.8 on average (all too low), with a guessed roughness or cover and the other face diffuse. In the one magnet it was over fourfold too low. It differed from 12 measured effects of covering or roughening a face by a factor of 2.0 on average, and on differences between one metal's covers did hardly better than predicting none. Nearly all of those measurements are from one laboratory. No compound has a firm check. Earlier calculations of scattering at faces missed too. For adsorbates in eight small cells, a cutoff of 570 eV, a thicker slab and a denser self-consistent mesh each moved drift_lost by at most 1.5%, four times the summed k-points by at most 3% (but one bare face's by 7%), and a deeper and finer relaxation by at most 6%. Cells 1.5 times as wide moved it by at most 3% for four rough faces and by +13% for an oxidised one, and raised four lone adsorbates' cross-sections by 0 to 23%. A smearing of 0.2 eV can itself change a face's reflections. Quantum wave packets, in tight-binding models fitted to DFT, were run on wide unrelaxed films 4 to 10 nm thick, with a lifetime of 15 fs. Their rise over the bulk's resistivity was the following multiple of this model's for the same finite film: 1.07 to 1.4 for rough Cu(111) and Cu(100), 1.4 to 1.6 for rough Rh(111), 1.6 to 2.4 for rough Mo(100), 0.8 to 0.9 for flat Cu(111), 1.2 to 1.3 for flat Rh(111), and 1.6 to 1.9 for flat Mo(100). On flat Cu(100) they gave a rise of 2 to 4%, where this model gives under 0.5%."], "members": [{"member": "flat and bare"}, {"member": "one adsorbed O in the cell"}, {"member": "about 8 O atoms on each nm², laid at random and annealed"}, {"member": "about 16 O atoms on each nm², laid at random and annealed"}]}]}